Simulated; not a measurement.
{"formula": "CuGaTe2", "space_group": "I-42d", "property": "a calculation that gave no result", "of": {"calculation": "band gap's change with temperature"}, "method": {"name": "the non-adiabatic theory of Allen, Heine and Cardona, with r²SCAN's electrons and harmonic phonons from displaced atoms in a supercell", "program": "dft"}, "notes": ["The remaining notes are on the crystal's structure and ground state.", "r²SCAN+rVV10 puts Cu's and Ag's filled d levels too high, so such a compound's gap is typically 0.6 to 1.1 eV too narrow, and can close.", "With spin–orbit coupling a gap in r²SCAN+rVV10 is usually too narrow, so it needn't be nearer the real one than the gap without."], "caution": "The crystal's structure or ground state is in some doubt; see the notes after the results.", "structure": {"cell": {"a": 6.002, "c": 11.954}, "sites": [["Cu", "4a", 0, 0, 0], ["Ga", "4b", 0, 0, 0.5], ["Te", "8d", 0.2382, 0.25, 0.125]], "relaxed_in": "r²SCAN+rVV10", "starting_structure": "a calculated one from the Materials Project"}, "ground_state": {"method": "r²SCAN+rVV10", "program": "dft", "energy_above_hull_meV_per_atom": 0, "magnetic_order": "none"}, "notes_on_the_results": {"notes": ["The long polar waves need the crystal's Born charges, which couldn't be had. The response to a field didn't converge with the k-points.", "The remaining notes are on the crystal's structure and ground state.", "Learned potentials relaxed some other structures of this formula and put them higher, and DFT didn't calculate them, so one may still be lower."]}, "run_times": {"this_calculation": ["r²SCAN single point (8 atoms, 200 k-points): 24 s on 4 vCPUs (Intel Xeon).", "r²SCAN DFPT permittivity and Born charges with their ground state (8 atoms, 200 k-points, 800-point k-mesh for the field's response in a reduced basis): 7.7 min on 16 vCPUs (Intel Xeon).", "r²SCAN DFPT permittivity and Born charges with their ground state (8 atoms, 800 k-points, 1,920-point k-mesh for the field's response in a reduced basis): 20 min on 32 vCPUs (AMD EPYC).", "The learned potential PET-OMAD, relaxation, and quasi-harmonic phonons in supercells (8-atom unit cell): 94 s on 4 vCPUs (AMD EPYC).", "r²SCAN+rVV10 single point, 7 runs (8 atoms, 200 k-points): 45 to 47 s each on 4 vCPUs (Intel Xeon), summing to 5.3 min.", "r²SCAN+rVV10 single point with band energies, 7 runs (8 atoms, 5×5×5 k-mesh, bands at 37 k-points): 48 to 80 s each on 4 vCPUs (Intel Xeon), summing to 7.7 min.", "The learned potential PET-MAD, relaxation, and quasi-harmonic phonons in supercells (8-atom unit cell): 1.9 min on 4 vCPUs (Intel Xeon).", "Together these used 14 vCPU-hours."]}}